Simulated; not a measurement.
{"formula": "BaSr3Zr4Se12", "space_group": "Pm", "property": "Bader charges", "method": {"name": "r²SCAN+rVV10, with Bader's analysis of the density", "program": "our DFT code", "known_error": "In our tests on over 100 crystals, our DFT code's and VASP's mean charges of an element differed by 0.01 e in the median, and by about 0.3 e at most, in perchlorates, where our DFT code's match a calculation with all the electrons."}, "notes": ["Sites are numbered by element in the order of the structure's list, and are given only where an element's atoms differ by 0.05 e or more.", "A Bader charge is not an oxidation state: in a salt it's usually smaller, and in an alloy it also counts how the atoms share the space.", "Our own script averages the atoms' charges, and gives any maximum of the density on a bond between two like atoms of a non-metal or metalloid to those atoms."], "caution": "The crystal's structure or ground state is in some doubt; see the notes after the results.", "values": {"mean_charges_e": {"Ba": 1.44, "Sr": 1.53, "Zr": 2.05, "Se": -1.19}, "charges_of_unlike_sites_e": {"Se1": -1.23, "Se2": -1.2, "Se3": -1.15, "Se4": -1.24, "Se5": -1.19, "Se6": -1.14, "Se7": -1.18, "Se8": -1.22, "Se9": -1.15, "Se10": -1.2, "Se11": -1.22, "Se12": -1.14}, "mean_basin_volumes_Å3": {"Ba": 25.8, "Sr": 19.2, "Zr": 13.5, "Se": 32.1}}, "structure": {"cell": {"a": 8.974, "b": 3.983, "c": 14.623, "beta": 90.08}, "sites": [["Ba", "1a", 0.0009, 0, 0.0008], ["Sr", "1a", 0.4959, 0, 0.8529], ["Sr", "1b", 0.3735, 0.5, 0.4988], ["Sr", "1b", 0.8696, 0.5, 0.3549], ["Zr", "1a", 0.2635, 0, 0.2401], ["Zr", "1a", 0.7625, 0, 0.6191], ["Zr", "1b", 0.105, 0.5, 0.7302], ["Zr", "1b", 0.5957, 0.5, 0.1191], ["Se", "1a", 0.1415, 0, 0.3991], ["Se", "1a", 0.2729, 0, 0.6601], ["Se", "1a", 0.4037, 0, 0.0711], ["Se", "1a", 0.6427, 0, 0.4583], ["Se", "1a", 0.7653, 0, 0.1889], ["Se", "1a", 0.9164, 0, 0.7822], ["Se", "1b", 0.0911, 0.5, 0.174], ["Se", "1b", 0.2327, 0.5, 0.8886], ["Se", "1b", 0.4542, 0.5, 0.2868], ["Se", "1b", 0.5945, 0.5, 0.6892], ["Se", "1b", 0.713, 0.5, 0.9582], ["Se", "1b", 0.9505, 0.5, 0.568]], "relaxed_in": "r²SCAN+rVV10", "starting_structure": "a calculated one from the Materials Project"}, "ground_state": {"method": "r²SCAN+rVV10", "program": "our DFT code", "energy_above_hull_meV_per_atom": 0, "magnetic_order": "none"}, "notes_on_the_results": {"notes": ["The remaining notes are on the crystal's structure and ground state.", "In r²SCAN+rVV10, a gap as narrow as this crystal's is often half the real one, or less."]}, "run_times": {"this_property": ["Our DFT code, r²SCAN+rVV10 single point with Bader charges (20 atoms, 84 k-points): 40 s on 16 vCPUs (AMD EPYC)."]}}